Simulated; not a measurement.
{"formula": "MgAgBi", "space_group": "R3m", "property": "electric field gradients and quadrupole couplings", "method": {"name": "r²SCAN+rVV10", "program": "dft", "known_error": "In our tests on 74 crystals, 83 quadrupole couplings of various elements lay typically 10% from the measured ones, and within 25% four times in five, though small ones can be far off."}, "notes": ["The gradients are for atoms at rest. Vzz is the tensor's principal value of largest size. A coupling is the size of eQVzz/h, for the isotope's tabulated quadrupole moment Q (Stone, IAEA, INDC(NDS)-0833, 2021, and for Bi arXiv:2503.19488). A site's number counts its element's sites in the structure's order. The gradients are calculated with harder PAW data than usual, which can change the gradients at elements other than Bi by about a tenth.", "Spin–orbit coupling is left out, which can move the gradients at and beside Bi. In our tests it moved some heavy elements' by next to nothing, and Bi's in Bi₂Se₃ by over half."], "caution": "Some of these results are doubtful; see the notes after them.", "structure": {"cell": {"a": 4.772, "c": 22.202}, "sites": [["Mg", "3a", 0, 0, 0], ["Mg", "3a", 0, 0, 0.4271], ["Ag", "3a", 0, 0, 0.1288], ["Ag", "3a", 0, 0, 0.6981], ["Bi", "3a", 0, 0, 0.2872], ["Bi", "3a", 0, 0, 0.8358]], "relaxed_in": "r²SCAN+rVV10", "starting_structure": "a calculated one from the Alexandria database"}, "values": {"sites": {"Mg1": {"Vzz_1e21_V_per_m2": 1.67, "asymmetry": 0.0, "isotope": "25Mg", "quadrupole_coupling_size_MHz": 8.02, "highest_NQR_line_MHz": 2.41}, "Mg2": {"Vzz_1e21_V_per_m2": 0.42, "asymmetry": 0.0, "isotope": "25Mg", "quadrupole_coupling_size_MHz": 2.03, "highest_NQR_line_MHz": 0.608}, "Ag1": {"Vzz_1e21_V_per_m2": 9.55, "asymmetry": 0.0}, "Ag2": {"Vzz_1e21_V_per_m2": -1.71, "asymmetry": 0.0}, "Bi1": {"Vzz_1e21_V_per_m2": 32.3, "asymmetry": 0.0, "Vzz_axis": "along c (towards a neighbouring Mg)", "isotope": "209Bi", "quadrupole_coupling_size_MHz": 330, "highest_NQR_line_MHz": 54.9}, "Bi2": {"Vzz_1e21_V_per_m2": 35.6, "asymmetry": 0.0, "Vzz_axis": "along c (towards a neighbouring Ag)", "isotope": "209Bi", "quadrupole_coupling_size_MHz": 363, "highest_NQR_line_MHz": 60.5}}}, "ground_state": {"method": "r²SCAN+rVV10", "program": "dft", "energy_above_hull_meV_per_atom": 91, "magnetic_order": "none"}, "notes_on_the_results": {"notes": ["By Löwdin's projections, Bi1's p orbital along the axis of Vzz holds 1.30 electrons, and the two across it 1.43 each on average; Bi2's p orbital along the axis of Vzz holds 1.23 electrons, and the two across it 1.36 each on average. These counts move charge from anions to cations, so they compare only between sites with like neighbours, and to about 0.03 electron. In our tests an imbalance of under 0.2 electron followed the gradient poorly.", "At Mg1, Mg2, Ag1 and Ag2, a coarser mesh of k-points may change the gradient by up to a quarter, or by 0.04 × 10²¹ V/m² where it is small.", "The remaining notes are on the crystal's structure and ground state.", "Another structure of this formula, one built by analogy with a form of MgAgSb, in space group F-43m, lies 48 meV per atom below the crystal."]}, "run_times": {"this_property": ["r²SCAN+rVV10 single point with electric field gradients, 2 runs (6 atoms, 800 eV cutoff): 13 s (1,372 k-points) and 77 s (2,916 k-points) on 16 vCPUs.", "r²SCAN+rVV10 single point (6 atoms, 784 k-points): 35 s on 4 vCPUs (Intel Xeon).", "Together these used 26 vCPU-minutes."]}}